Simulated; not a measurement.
{"formula": "CsMgGaF6", "space_group": "Imma", "property": "refractive index and optical absorption", "method": {"name": "r²SCAN by independent particles, moved to HSE06's gap, without excitons, local fields, phonons or spin–orbit coupling", "program": "dft", "known_error": "In our tests on 54 crystals with direct gaps over 1.2 eV, it missed the refractive index measured below the gap by 3% on average, while Abbe numbers were about a quarter too high, and absorption near the edge was often only half the measured."}, "notes": ["The onsets rest on HSE06's gap, which is too narrow in such halides, and leave out excitons, which lower a real edge and so take back part of that error. In our tests on five, that gap lay from 1.5 eV under the measured edge of absorption to 0.3 above it.", "The remaining notes are on the crystal's structure and ground state.", "The gap of a halide in r²SCAN is typically 25 to 35% too narrow, by our tests."], "structure": {"cell": {"a": 7.225, "b": 7.267, "c": 10.231}, "sites": [["Cs", "4e", 0, 0.25, 0.6179], ["Mg", "4c", 0.25, 0.25, 0.25], ["Ga", "4a", 0, 0, 0], ["F", "4e", 0, 0.25, 0.32], ["F", "4e", 0, 0.25, 0.9362], ["F", "16j", 0.1853, 0.0528, 0.1219]], "relaxed_in": "r²SCAN", "starting_structure": "a calculated one from the Materials Project"}, "values": {"refractive_index_at_long_wavelengths": 1.44, "electronic_permittivity": 2.08, "refractive_index_at_589_nm": 1.45, "birefringence_at_long_wavelengths": 0.002, "birefringence_at_589_nm": 0.002, "abbe_number": 100, "onset_of_direct_absorption_at_1_per_μm_eV": 8.49, "onset_above_band_gap_eV": 0.31, "onset_of_direct_absorption_at_10_per_μm_eV": 9.45, "direct_absorption_at_589_nm_per_μm": 0, "efficiency_of_an_ideal_solar_cell_0.5_μm_thick_by_direct_absorption_percent": 0.0}, "ground_state": {"method": "r²SCAN", "program": "dft", "energy_above_hull_meV_per_atom": 0, "magnetic_order": "none"}, "notes_on_the_results": {"notes": ["Every transition is moved up by 1.40 eV, which makes the least direct gap 8.30 eV, as in HSE06. The band gap in HSE06 is 8.18 eV, and without phonons nothing is absorbed between the two.", "The transition across r²SCAN's least direct gap, at Γ, is forbidden or nearly so: its Kane energy 2|p|²/m is under 0.01 eV. The first transition at that point whose mean Kane energy is 1 eV or more lies 0.19 eV higher.", "Some polarisation reaches 1 per μm at 8.42 eV, and at 8.73 eV all of them do, a spread of 0.32 eV. By axis, it is first reached at 8.73 eV along a, 8.42 eV along b and 8.49 eV along c.", "Up to 15 eV, the mean ε₂, smoothed by 0.1 eV, has peaks of 1.0 at 11.2 eV, 1.3 at 12.2 eV and 1.4 at 13.0 eV."]}, "run_times": {"this_property": ["HSE06 single point with band energies (18 atoms, 3×3×3 k-mesh, bands at 6 k-points): 29 s on 16 vCPUs (Intel Xeon).", "r²SCAN single point with independent-particle optics (18 atoms, 72 k-points, 36-point k-mesh for the optics, 139 bands, k·p interpolation between the k-points): 65 s on 4 vCPUs (Intel Xeon).", "r²SCAN single point with independent-particle optics (18 atoms, 72 k-points, 1 k-point for the optics, 42 empty bands): 34 s on 4 vCPUs (Intel Xeon).", "Together these used 14 vCPU-minutes."]}}